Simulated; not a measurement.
{"formula": "K2NaScO3", "space_group": "Cmme", "property": "refractive index and optical absorption", "method": {"name": "r²SCAN by independent particles, moved to HSE06's gap, without excitons, local fields, phonons or spin–orbit coupling", "program": "dft", "known_error": "In our tests on 54 crystals with direct gaps over 1.2 eV, it missed the refractive index measured below the gap by 3% on average, while Abbe numbers were about a quarter too high, and absorption near the edge was often only half the measured."}, "notes": ["The remaining notes are on the crystal's structure and ground state.", "The gap in r²SCAN is typically 20 to 30% too narrow, by our tests."], "values": {"refractive_index_at_long_wavelengths": 1.67, "electronic_permittivity": 2.79, "refractive_index_at_589_nm": 1.7, "refractive_index_at_589_nm_by_polarisation": {"along a": 1.69, "along b": 1.73, "along c": 1.68}, "birefringence_at_long_wavelengths": 0.042, "birefringence_at_589_nm": 0.047, "abbe_number": 33, "onset_of_direct_absorption_at_1_per_μm_eV": 4.67, "onset_above_band_gap_eV": 0.43, "onset_of_direct_absorption_at_10_per_μm_eV": 5.85, "direct_absorption_at_589_nm_per_μm": 0, "efficiency_of_an_ideal_solar_cell_0.5_μm_thick_by_direct_absorption_percent": 0.0}, "structure": {"cell": {"a": 6.497, "b": 11.179, "c": 6.861}, "sites": [["K", "4a", 0.25, 0, 0], ["K", "4g", 0, 0.25, 0.3428], ["Na", "4b", 0.25, 0, 0.5], ["Sc", "4g", 0, 0.25, 0.8301], ["O", "4e", 0.25, 0.25, 0], ["O", "8m", 0, 0.1026, 0.6796]], "relaxed_in": "r²SCAN", "starting_structure": "a calculated one, made by putting other elements into a structure from the Materials Project or the Crystallography Open Database and relaxing it with the learned potential PET-OMat"}, "ground_state": {"method": "r²SCAN", "program": "dft", "energy_above_hull_meV_per_atom": 25, "magnetic_order": "none"}, "notes_on_the_results": {"notes": ["Every transition is moved up by 0.86 eV, which makes the least direct gap 4.34 eV, as in HSE06. The band gap in HSE06 is 4.25 eV, and without phonons nothing is absorbed between the two.", "The transition across r²SCAN's least direct gap, at Γ, is forbidden or nearly so: its Kane energy 2|p|²/m is under 0.01 eV. The first transition at that point whose mean Kane energy is 1 eV or more lies 0.71 eV higher.", "Direct absorption that is under 1 per μm, but can still matter in a thick piece, begins at the least direct gap of 4.34 eV.", "Some polarisation reaches 1 per μm at 4.41 eV, and at 4.99 eV all of them do, a spread of 0.58 eV. By axis, it is first reached at 4.41 eV along a, 4.76 eV along b and 4.99 eV along c.", "Up to 11 eV, the mean ε₂, smoothed by 0.1 eV, has a peak of 4.3 at 7.9 eV.", "The onsets share the error of HSE06's gap. In our tests on crystals other than halides to which it gave 4 to 6 eV, HSE06 missed 14 measured band gaps by 0.4 eV on average, nearly always too narrow, and 28 edges of absorption by as much, either way."]}, "run_times": {"this_property": ["HSE06 single point with band energies (14 atoms, 3×3×3 k-mesh, bands at 6 k-points): 13 s on 16 vCPUs (AMD EPYC).", "r²SCAN single point with independent-particle optics (14 atoms, 60 k-points, 30-point k-mesh for the optics, 116 bands, k·p interpolation between the k-points): 71 s on 4 vCPUs (Intel Xeon).", "r²SCAN single point with independent-particle optics (14 atoms, 60 k-points, 1 k-point for the optics, 35 empty bands): 25 s on 4 vCPUs (Intel Xeon).", "Together these used 9.9 vCPU-minutes."]}}